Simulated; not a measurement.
{"formula": "TiP2S6", "space_group": "Fdd2", "property": "infrared spectrum", "method": {"name": "r²SCAN, from the harmonic vibrations at Γ and the Born charges", "program": "dft", "known_error": "In our tests of r²SCAN on 200 measured infrared and Raman lines of 41 crystals, half of the frequencies were within 1.6% and nine in ten within 7%, soft ones worst, but no intensity was compared with a measurement."}, "notes": ["By symmetry, the optical modes are 13A2, seen in Raman spectra alone; and 12A1 + 13B1 + 13B2, seen in both Raman and infrared spectra.", "Only a few kinds of bond are examined in naming a mode's motion, so it may also stretch others.", "The lines are at their harmonic, transverse frequencies. Stability away from Γ wasn't calculated. Intensities are areas, averaged over directions and for a mole of the formula as it's written. A relative one has the largest as 100, and is null where symmetry forbids the line. Brackets give the direction of the field that is absorbed. Only the main shares of the kinetic energy are given.", "The remaining notes are on the crystal's structure and ground state.", "The gap in r²SCAN is typically 20 to 30% too narrow, by our tests."], "caution": "The crystal's structure or ground state is in some doubt; see the notes after the results.", "structure": {"cell": {"a": 7.944, "b": 11.28, "c": 21.172}, "sites": [["Ti", "8a", 0, 0, 0], ["P", "16b", 0.1086, 0.0626, 0.1634], ["S", "16b", 0.0188, 0.2292, 0.1738], ["S", "16b", 0.0308, 0.2723, 0.3293], ["S", "16b", 0.016, 0.2157, 0.9864]], "relaxed_in": "r²SCAN", "starting_structure": "a measured one from the Crystallography Open Database"}, "values": {"infrared_active_lines": 38, "strongest_line_cm-1": 287, "its_intensity_km_per_mol": 966, "total_intensity_km_per_mol": 5004, "highest_polar_longitudinal_frequency_cm-1": 618, "lines": [{"frequency_cm-1": 40, "symmetry": "B2 (∥ b)", "relative_intensity": 0, "raman_active": true, "kinetic_energy": "S 73%, P 19%"}, {"frequency_cm-1": 54, "symmetry": "B1 (∥ a)", "relative_intensity": 0, "raman_active": true, "kinetic_energy": "S 69%, P 18%"}, {"frequency_cm-1": 81, "symmetry": "B1 (∥ a)", "relative_intensity": 0, "raman_active": true, "kinetic_energy": "S 94%"}, {"frequency_cm-1": 85, "symmetry": "B2 (∥ b)", "relative_intensity": 0, "raman_active": true, "kinetic_energy": "S 98%"}, {"frequency_cm-1": 94, "symmetry": "A1 (∥ c)", "relative_intensity": 0, "raman_active": true, "kinetic_energy": "S 92%"}, {"frequency_cm-1": 96, "symmetry": "B2 (∥ b)", "relative_intensity": 0, "raman_active": true, "kinetic_energy": "S 58%, Ti 27%"}, {"frequency_cm-1": 96, "symmetry": "A2", "relative_intensity": null, "raman_active": true, "kinetic_energy": "S 94%"}, {"frequency_cm-1": 110, "symmetry": "B1 (∥ a)", "relative_intensity": 1, "raman_active": true, "kinetic_energy": "S 59%, Ti 26%"}, {"frequency_cm-1": 129, "symmetry": "A1 (∥ c)", "relative_intensity": 0, "raman_active": true, "kinetic_energy": "S 99%"}, {"frequency_cm-1": 131, "symmetry": "A2", "relative_intensity": null, "raman_active": true, "kinetic_energy": "S 93%"}, {"frequency_cm-1": 136, "symmetry": "B1 (∥ a)", "relative_intensity": 1, "raman_active": true, "kinetic_energy": "S 72%, Ti 23%"}, {"frequency_cm-1": 137, "symmetry": "A2", "relative_intensity": null, "raman_active": true, "kinetic_energy": "S 76%, P 24%"}, {"frequency_cm-1": 147, "symmetry": "B2 (∥ b)", "relative_intensity": 0, "raman_active": true, "kinetic_energy": "S 74%, P 16%"}, {"frequency_cm-1": 156, "symmetry": "B2 (∥ b)", "relative_intensity": 4, "raman_active": true, "kinetic_energy": "S 74%, Ti 21%"}, {"frequency_cm-1": 166, "symmetry": "B1 (∥ a)", "relative_intensity": 0, "raman_active": true, "kinetic_energy": "S 71%, Ti 17%"}, {"frequency_cm-1": 177, "symmetry": "A1 (∥ c)", "relative_intensity": 0, "raman_active": true, "kinetic_energy": "S 83%"}, {"frequency_cm-1": 180, "symmetry": "A2", "relative_intensity": null, "raman_active": true, "kinetic_energy": "S 58%, Ti 41%"}, {"frequency_cm-1": 184, "symmetry": "A2", "relative_intensity": null, "raman_active": true, "kinetic_energy": "S 79%, P 20%"}, {"frequency_cm-1": 185, "symmetry": "A1 (∥ c)", "relative_intensity": 12, "raman_active": true, "kinetic_energy": "S 70%, P 18%"}, {"frequency_cm-1": 194, "symmetry": "A2", "relative_intensity": null, "raman_active": true, "kinetic_energy": "S 82%, P 17%"}, {"frequency_cm-1": 213, "symmetry": "B1 (∥ a)", "relative_intensity": 0, "raman_active": true, "kinetic_energy": "S 70%, P 24%"}, {"frequency_cm-1": 216, "symmetry": "B2 (∥ b)", "relative_intensity": 0, "raman_active": true, "kinetic_energy": "S 49%, P 35%, Ti 15%"}, {"frequency_cm-1": 226, "symmetry": "A1 (∥ c)", "relative_intensity": 3, "raman_active": true, "kinetic_energy": "S 71%, P 16%"}, {"frequency_cm-1": 239, "symmetry": "B2 (∥ b)", "relative_intensity": 3, "raman_active": true, "kinetic_energy": "S 71%, Ti 16%"}, {"frequency_cm-1": 241, "symmetry": "A1 (∥ c)", "relative_intensity": 47, "raman_active": true, "kinetic_energy": "S 80%, Ti 17%"}, {"frequency_cm-1": 251, "symmetry": "B1 (∥ a)", "relative_intensity": 0, "raman_active": true, "kinetic_energy": "S 48%, P 33%, Ti 18%"}, {"frequency_cm-1": 270, "symmetry": "B1 (∥ a)", "relative_intensity": 0, "raman_active": true, "kinetic_energy": "S 74%"}, {"frequency_cm-1": 272, "symmetry": "A2", "relative_intensity": null, "raman_active": true, "kinetic_energy": "S 90%"}, {"frequency_cm-1": 274, "symmetry": "B2 (∥ b)", "relative_intensity": 78, "raman_active": true, "kinetic_energy": "S 64%, P 30%"}, {"frequency_cm-1": 284, "symmetry": "B1 (∥ a)", "relative_intensity": 49, "raman_active": true, "kinetic_energy": "S 54%, Ti 36%"}, {"frequency_cm-1": 287, "symmetry": "A1 (∥ c)", "relative_intensity": 100, "raman_active": true, "kinetic_energy": "S 67%, Ti 30%"}, {"frequency_cm-1": 291, "symmetry": "A2", "relative_intensity": null, "raman_active": true, "kinetic_energy": "S 95%"}, {"frequency_cm-1": 295, "symmetry": "B2 (∥ b)", "relative_intensity": 14, "raman_active": true, "kinetic_energy": "S 61%, Ti 37%"}, {"frequency_cm-1": 322, "symmetry": "A1 (∥ c)", "relative_intensity": 6, "raman_active": true, "kinetic_energy": "S 92%"}, {"frequency_cm-1": 326, "symmetry": "B1 (∥ a)", "relative_intensity": 8, "raman_active": true, "kinetic_energy": "S 67%, Ti 27%"}, {"frequency_cm-1": 335, "symmetry": "B2 (∥ b)", "relative_intensity": 3, "raman_active": true, "kinetic_energy": "S 60%, Ti 36%"}, {"frequency_cm-1": 348, "symmetry": "A2", "relative_intensity": null, "raman_active": true, "kinetic_energy": "S 49%, Ti 49%"}, {"frequency_cm-1": 385, "symmetry": "A1 (∥ c)", "relative_intensity": 14, "raman_active": true, "kinetic_energy": "S 77%, P 23%"}, {"frequency_cm-1": 387, "symmetry": "A2", "relative_intensity": null, "raman_active": true, "kinetic_energy": "S 80%, P 20%"}, {"frequency_cm-1": 451, "symmetry": "B1 (∥ a)", "relative_intensity": 3, "raman_active": true, "kinetic_energy": "S 78%, P 22%", "motion": "stretches P–S"}, {"frequency_cm-1": 454, "symmetry": "B2 (∥ b)", "relative_intensity": 3, "raman_active": true, "kinetic_energy": "S 73%, P 24%", "motion": "stretches P–S"}, {"frequency_cm-1": 539, "symmetry": "A1 (∥ c)", "relative_intensity": 32, "raman_active": true, "kinetic_energy": "P 69%, S 31%", "motion": "stretches P–S"}, {"frequency_cm-1": 552, "symmetry": "A2", "relative_intensity": null, "raman_active": true, "kinetic_energy": "P 71%, S 29%", "motion": "stretches P–S"}, {"frequency_cm-1": 570, "symmetry": "B2 (∥ b)", "relative_intensity": 32, "raman_active": true, "kinetic_energy": "P 59%, S 40%", "motion": "stretches P–S"}, {"frequency_cm-1": 575, "symmetry": "B1 (∥ a)", "relative_intensity": 8, "raman_active": true, "kinetic_energy": "P 58%, S 39%", "motion": "stretches P–S"}, {"frequency_cm-1": 587, "symmetry": "A1 (∥ c)", "relative_intensity": 72, "raman_active": true, "kinetic_energy": "P 64%, S 34%", "motion": "stretches P–S"}, {"frequency_cm-1": 597, "symmetry": "A1 (∥ c)", "relative_intensity": 13, "raman_active": true, "kinetic_energy": "P 60%, S 40%", "motion": "stretches P–S"}, {"frequency_cm-1": 597, "symmetry": "A2", "relative_intensity": null, "raman_active": true, "kinetic_energy": "P 61%, S 38%", "motion": "stretches P–S"}, {"frequency_cm-1": 605, "symmetry": "B2 (∥ b)", "relative_intensity": 3, "raman_active": true, "kinetic_energy": "P 56%, S 41%", "motion": "stretches P–S"}, {"frequency_cm-1": 605, "symmetry": "B1 (∥ a)", "relative_intensity": 5, "raman_active": true, "kinetic_energy": "P 55%, S 41%", "motion": "stretches P–S"}, {"frequency_cm-1": 619, "symmetry": "A2", "relative_intensity": null, "raman_active": true, "kinetic_energy": "P 62%, S 38%", "motion": "stretches P–S"}]}, "ground_state": {"method": "r²SCAN", "program": "dft", "energy_above_hull_meV_per_atom": 0, "magnetic_order": "none"}, "notes_on_the_results": {"notes": ["The Born charges, as means over directions and each element's atoms, are 4.21 for Ti, 2.34 for P and −1.48 for S. A line's dipole needn't follow from the mean Born charges, since their principal values run from 2.51 to 5.44 for Ti, from 0.57 to 4.99 for P and from −3.66 to −0.40 for S.", "The remaining notes are on the crystal's structure and ground state.", "Its volume ends 9% larger and its cell's a ends 7% longer than in the measured structure from which it began, which is beyond the usual error."]}, "run_times": {"this_property": ["r²SCAN DFPT Γ-point phonons, permittivity and Born charges with their ground state (18 atoms, 32 k-points, further k-points of its own for the field's response): 57 s on 16 vCPUs (AMD EPYC)."]}}